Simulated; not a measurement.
{"material": "amorphous B₃₉N₂₂H₂₁Si₁₈ at 2.018 g/cm³", "family": "covalent amorphous films", "design": {"base": "B", "second": "Si", "second_percent": 18, "third": "N", "third_percent": 22, "fourth": "H", "fourth_percent": 21, "packing": 79}, "nominal_atomic_percent": {"B": 39.0, "H": 21.0, "N": 22.0, "Si": 18.0}, "method": "One cell of this glass, which learned potentials quenched from the melt and DFT then relaxed. One cell's values scatter about the glass's. Springs hindered gas molecules from forming while it was hot, and where there is Si they also hinder any O from bonding to C or H. The density is an input. So fast a quench leaves far more dangling bonds than a real film has, and the composition may really crystallise or unmix. VASP then calculated the cells in r²SCAN+rVV10 at one k-point, without spin. A cell counts as relaxed if no force is over 0.15 eV/Å. A learned potential proposes how the ions follow a strain or a field, and directions in which it slides are pinned. That can leave one cell's modulus a fifth too high. The moduli are Voigt's averages, an upper bound. Neighbours are counted within 0.4 Å of the sum of their covalent radii but not across four-membered rings, and their means are over the atoms other than hydrogen. The mean bond length averages each kind of bond's median, and leaves out bonds to hydrogen. The formation energy is from the elements' crystals and molecules, whose runs had their own cutoff and k-meshes, with no correction. The electrons' responses are plain r²SCAN's. The spectrum is of independent electrons on a finer mesh, with the empty bands raised by HSE06's shift. The index is at 633 nm, from ε∞ in a finite field, with that spectrum's dispersion. A defect's absorption can pull a cell's index below √ε∞.", "check_against_measurements": {"summary": "Against measurements on deposited films, at their measured densities, this method's mean error, and its root-mean-square error in a change, were: Young's modulus 15% high and 31% (9 cases, and 4 with no value); index 31% high and 76% (10 cases, and 7 with no value); dielectric constant κ 4% low and 23% (13 cases, and 1 with no value). Over amorphous materials of all sorts, they were 1% high and 2% for 50 bond lengths, and 1% high and 13% for 53 coordination numbers. The index did no better than predicting no change. No formation energy or thermal conductivity was compared.", "properties": {"Young's modulus": {"bar": "missed, with an error in a change of 31%, against a bar of 22% and 143% for predicting no change", "least_change_taken_as_resolved": "37%"}, "dielectric constant κ": {"bar": "missed, with an error in a change of 23%, against a bar of 15% and 40% for predicting no change", "least_change_taken_as_resolved": "27%"}, "mean bond length": {"bar": "missed, with an error in a change of 2.7% among films, against a bar of 2% and 22% for predicting no change", "least_change_taken_as_resolved": "4%"}, "mean coordination number": {"bar": "missed, with an error in a change of 13% (15% among films), against a bar of 10% and 69% for predicting no change", "least_change_taken_as_resolved": "17%"}}, "failed": {"refractive index": "an error in a change of 76%, against a bar of 3.5% and 18% for predicting no change"}}, "caution": "Some of these results are doubtful; see the notes after them.", "atoms_in_the_cell": {"B": 45, "H": 24, "N": 25, "Si": 21}, "density_g_per_cm3": 2.018, "youngs_modulus_gpa": 109.996, "mean_coordination": 4.022, "mean_bond_length_angstrom": 1.754, "formation_energy_ev_per_atom": -0.395, "pressure_gpa": 1.87, "bulk_modulus_gpa": 75.683, "shear_modulus_gpa": 43.726, "hse06_gap_between_levels_at_gamma_ev": 0.859, "failures": ["It gave no response to a field. The electrons didn't reach self-consistency."], "structure_from_the_learned_potential": {"cubic_cell_side_angstrom": 10.608, "positions_angstrom": {"B": [[5.396, 6.082, 8.961], [9.347, 10.392, 4.883], [1.915, 7.171, 8.803], [0.765, 6.898, 7.51], [6.548, 7.347, 4.315], [9.046, 2.183, 6.292], [10.285, 2.233, 3.733], [4.813, 8.071, 10.297], [5.656, 8.322, 8.005], [4.268, 1.599, 0.065], [0.205, 0.728, 4.547], [8.304, 0.647, 5.958], [7.96, 0.607, 4.194], [5.435, 7.792, 2.011], [4.675, 10.228, 9.248], [1.27, 4.584, 9.859], [6.298, 5.111, 5.287], [9.5, 0.681, 3.376], [2.641, 5.582, 9.225], [6.795, 9.738, 2.389], [1.324, 6.312, 10.22], [10.392, 5.53, 9.793], [4.488, 1.763, 8.12], [6.232, 8.444, 5.619], [2.249, 5.946, 7.534], [8.534, 2.147, 3.516], [0.684, 5.208, 7.093], [9.929, 5.845, 8.095], [1.654, 10.527, 4.21], [7.751, 2.113, 5.111], [10.053, 0.784, 6.148], [0.111, 4.343, 8.547], [5.054, 10.318, 6.786], [5.617, 10.511, 4.33], [4.764, 10.056, 1.151], [2.055, 8.966, 4.749], [0.005, 2.284, 5.454], [4.362, 1.491, 2.724], [1.811, 4.365, 8.181], [4.325, 3.792, 9.446], [4.893, 3.78, 6.807], [9.179, 3.136, 4.821], [0.121, 7.13, 9.138], [4.72, 5.821, 0.498], [8.137, 8.345, 0.551]], "H": [[7.371, 7.421, 0.539], [1.35, 3.719, 0.055], [2.551, 4.647, 1.538], [3.255, 5.101, 3.904], [7.643, 0.076, 6.757], [6.661, 2.579, 1.243], [0.51, 4.862, 5.977], [1.961, 0.765, 7.484], [2.53, 8.184, 8.88], [3.121, 6.123, 6.733], [9.528, 5.348, 10.6], [8.824, 2.674, 7.403], [6.945, 1.347, 8.255], [0.374, 2.774, 2.928], [7.048, 6.19, 5.054], [9.092, 4.329, 4.822], [10.207, 3.285, 8.556], [2.252, 3.337, 7.824], [1.498, 10.573, 1.759], [3.205, 8.6, 4.774], [6.666, 2.507, 5.326], [0.96, 2.821, 5.886], [2.279, 0.389, 3.314], [2.435, 1.208, 5.276]], "N": [[7.872, 9.493, 1.464], [5.809, 4.595, 4.077], [5.105, 9.623, 8.021], [5.534, 9.708, 5.548], [7.853, 4.73, 2.041], [4.452, 0.857, 1.355], [4.651, 0.91, 4.032], [4.531, 1.028, 6.858], [6.499, 7.888, 6.936], [8.456, 6.057, 7.7], [7.342, 3.871, 9.079], [5.417, 9.202, 2.127], [4.432, 1.009, 9.357], [4.59, 3.21, 8.151], [4.095, 3.301, 5.667], [5.103, 4.896, 1.489], [3.998, 3.0, 0.001], [6.206, 6.988, 2.994], [4.617, 9.459, 10.446], [4.796, 7.194, 0.827], [6.862, 10.457, 3.576], [3.881, 2.855, 2.844], [5.255, 7.478, 9.075], [6.015, 4.701, 6.6], [4.257, 5.319, 9.691]], "Si": [[6.334, 5.27, 2.592], [1.558, 7.419, 1.258], [0.913, 9.61, 0.792], [3.754, 3.832, 1.469], [4.194, 3.992, 4.131], [0.71, 10.579, 7.438], [1.186, 7.679, 3.55], [8.204, 7.737, 7.367], [3.848, 1.613, 5.425], [8.003, 2.959, 1.784], [6.987, 5.153, 8.105], [10.464, 10.581, 9.587], [7.82, 2.343, 8.918], [9.301, 10.498, 1.59], [9.931, 7.845, 1.698], [9.352, 8.511, 5.495], [9.243, 8.552, 9.436], [9.49, 5.29, 2.174], [0.907, 8.5, 6.369], [9.669, 6.896, 3.892], [9.229, 1.714, 0.041]]}}, "structure_relaxed_by_dft": {"cubic_cell_side_angstrom": 10.608, "positions_angstrom": {"B": [[5.359, 6.086, 8.954], [9.321, 10.374, 4.895], [1.905, 7.136, 8.743], [0.727, 6.829, 7.47], [6.535, 7.448, 4.284], [9.078, 2.212, 6.261], [10.351, 2.175, 3.709], [4.753, 8.079, 10.306], [5.601, 8.325, 8.012], [4.261, 1.612, 0.076], [0.217, 0.664, 4.557], [8.287, 0.692, 5.939], [7.968, 0.626, 4.181], [5.42, 7.81, 2.003], [4.625, 10.234, 9.253], [1.248, 4.592, 9.901], [6.308, 5.147, 5.305], [9.523, 0.657, 3.386], [2.621, 5.567, 9.224], [6.746, 9.788, 2.388], [1.332, 6.326, 10.189], [10.374, 5.557, 9.82], [4.485, 1.777, 8.132], [6.209, 8.473, 5.631], [2.219, 5.873, 7.52], [8.586, 2.136, 3.48], [0.647, 5.125, 7.12], [9.904, 5.822, 8.106], [1.642, 10.433, 4.211], [7.788, 2.156, 5.069], [10.046, 0.771, 6.155], [0.073, 4.318, 8.61], [5.04, 10.337, 6.799], [5.608, 10.547, 4.35], [4.717, 10.071, 1.153], [2.087, 8.865, 4.801], [0.05, 2.249, 5.431], [4.361, 1.522, 2.738], [1.777, 4.311, 8.223], [4.319, 3.798, 9.457], [4.893, 3.793, 6.82], [9.256, 3.132, 4.763], [0.127, 7.117, 9.102], [4.702, 5.832, 0.521], [8.131, 8.395, 0.577]], "H": [[7.345, 7.491, 0.469], [1.344, 3.747, 0.121], [2.572, 4.711, 1.532], [3.25, 5.152, 3.896], [7.592, 0.153, 6.741], [6.647, 2.558, 1.227], [0.444, 4.747, 6.019], [1.985, 0.528, 7.539], [2.519, 8.161, 8.781], [3.084, 6.027, 6.702], [9.492, 5.468, 0.031], [8.872, 2.754, 7.346], [6.964, 1.364, 8.183], [0.481, 2.66, 2.902], [7.048, 6.212, 5.103], [9.21, 4.336, 4.724], [10.161, 3.254, 8.647], [2.231, 3.266, 7.914], [1.529, 0.039, 1.801], [3.276, 8.657, 4.862], [6.715, 2.603, 5.266], [1.006, 2.77, 5.885], [2.391, 0.258, 3.387], [2.409, 1.28, 5.302]], "N": [[7.841, 9.559, 1.43], [5.814, 4.637, 4.091], [5.059, 9.629, 8.028], [5.526, 9.737, 5.559], [7.875, 4.716, 2.075], [4.435, 0.875, 1.369], [4.65, 0.947, 4.045], [4.534, 1.054, 6.867], [6.458, 7.892, 6.948], [8.435, 6.028, 7.694], [7.321, 3.881, 9.126], [5.399, 9.22, 2.116], [4.43, 1.023, 9.37], [4.592, 3.223, 8.161], [4.098, 3.328, 5.678], [5.13, 4.907, 1.486], [3.993, 3.01, 0.013], [6.234, 7.028, 2.982], [4.542, 9.465, 10.453], [4.762, 7.207, 0.845], [6.845, 10.492, 3.571], [3.888, 2.892, 2.859], [5.213, 7.479, 9.087], [6.021, 4.715, 6.619], [4.228, 5.318, 9.701]], "Si": [[6.354, 5.298, 2.607], [1.616, 7.443, 1.187], [1.012, 9.652, 0.826], [3.759, 3.85, 1.473], [4.196, 4.035, 4.148], [0.653, 10.474, 7.421], [1.361, 7.644, 3.484], [8.152, 7.69, 7.33], [3.829, 1.64, 5.442], [7.974, 2.948, 1.782], [6.957, 5.151, 8.116], [10.49, 10.573, 9.634], [7.799, 2.366, 8.877], [9.323, 10.461, 1.619], [9.985, 7.941, 1.639], [9.216, 8.468, 5.394], [9.271, 8.536, 9.398], [9.583, 5.085, 2.249], [0.811, 8.4, 6.298], [9.791, 6.96, 3.773], [9.206, 1.702, 0.019]]}}, "notes_on_the_results": {"known_limit": "A later test found that the cells of amorphous B₃₉N₂₂H₂₁Si₁₈ at 2.018 g/cm³ (a packing of 79) have partly unmixed. On average, N is 40% of the atoms in a cell's richer half and 4% in the other, where a random mix would give about 28% and 16%. The means over the cells may therefore depend on their size, and needn't be a uniform film's. "}, "run_times": ["melt and quenches on learned NEPs in LAMMPS, and an anneal on PET-MAD-S 1.6, 6 runs (115 to 119 atoms): 6,173 to 7,317 s each on 4 vCPUs (AMD EPYC).", "r²SCAN+rVV10 relaxation in VASP, 6 runs (115 to 119 atoms): 376 to 942 s each on 16 vCPUs (AMD EPYC, Intel Xeon).", "r²SCAN response to a field in VASP, with no result: 2,449 s on 16 vCPUs (AMD EPYC).", "r²SCAN+rVV10 elastic constants in VASP, 6 runs (115 to 119 atoms): 674 to 1,167 s each on 16 vCPUs (AMD EPYC, Intel Xeon).", "HSE06 levels in VASP, 4 runs (115 to 117 atoms): 80 to 113 s each on 16 vCPUs (AMD EPYC).", "r²SCAN optical spectrum in VASP, 4 runs (115 to 117 atoms): 232 to 474 s each on 16 vCPUs (AMD EPYC, Intel Xeon).", "r²SCAN response to a field in VASP, 3 runs (115 to 117 atoms): 1,289 to 1,446 s each on 16 vCPUs (AMD EPYC).", "r²SCAN+rVV10 force constants in VASP, 3 runs (115 to 117 atoms): 502 to 708 s each on 16 vCPUs (AMD EPYC, Intel Xeon)."]}